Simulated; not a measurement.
{"formula": "BaCuAuSn2", "space_group": "I-4m2", "property": "Bader charges", "method": {"name": "r²SCAN, with Bader's analysis of the density", "program": "our DFT code", "known_error": "In our tests on over 100 crystals, our DFT code's and VASP's mean charges of an element differed by 0.01 e in the median, and by about 0.3 e at most, in perchlorates, where our DFT code's match a calculation with all the electrons."}, "notes": ["A Bader charge is not an oxidation state: in a salt it's usually smaller, and in an alloy it also counts how the atoms share the space.", "Our own script averages the atoms' charges, and gives any maximum of the density on a bond between two like atoms of a non-metal or metalloid to those atoms.", "Electrons between the atoms, as in an electride, count as an atom's unless the density has a maximum there.", "The values leave out spin–orbit coupling."], "values": {"mean_charges_e": {"Ba": 1.28, "Cu": -0.2, "Au": -0.92, "Sn": -0.08}, "mean_basin_volumes_Å3": {"Ba": 27.3, "Cu": 18.7, "Au": 27.1, "Sn": 27.1}}, "structure": {"cell": {"a": 4.764, "c": 11.211}, "sites": [["Ba", "2a", 0, 0, 0], ["Cu", "2c", 0, 0.5, 0.25], ["Au", "2d", 0, 0.5, 0.75], ["Sn", "4e", 0, 0, 0.3675]], "relaxed_in": "r²SCAN", "starting_structure": "a calculated one from the Alexandria database"}, "ground_state": {"method": "r²SCAN", "program": "our DFT code", "energy_above_hull_meV_per_atom": 65, "magnetic_order": "none"}, "run_times": {"this_property": ["Our DFT code, r²SCAN single point with Bader charges (5 atoms, 864 k-points): 28 s on 4 vCPUs (AMD EPYC)."]}}